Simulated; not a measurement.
{"formula": "SmBi", "space_group": "Fm-3m", "property": "optical response and colour of a metal", "method": {"name": "r²SCAN+rVV10", "program": "our DFT code", "known_error": "In our tests on 21 metals, its reflectance near 633 nm missed the measured one by 4 percentage points in the median, but by 19 to 28 in copper, TiN and AuAl₂, and in an earlier test by 38 in VN."}, "notes": ["The spectrum is that of independent particles, without local fields or spin–orbit coupling. The free electrons' damping isn't calculated, but taken as 0.1 eV. The transitions between bands are smeared by 0.1 eV, and their lifetimes, which would smooth peaks and dips, are left out.", "A reflectance is a flat surface's at normal incidence, and the colour is that of its mirror reflection in daylight. They and ε are means over polarisations. The film is free-standing and has that mean ε, and the sunlight is AM1.5G. The sphere is far smaller than the wavelength, and a value for a range is a mean over photon energy. The dip is the lowest clear local minimum from 390 to 750 nm, and its place is only rough.", "The 4f electrons of Sm are held in the core, so every transition from or to them is missing.", "The lowest plasmon is taken as the first energy at which ε₁ rises through zero with an ε₂ under 2, or under 5 if that zero is sharp. The strongest peak of energy loss can lie far higher. Over 8 eV ε₁ often grazes zero, so the plasmon can be many eV wide, and another zero could have counted. Its energy hasn't been tested against measurement.", "The remaining notes are on the crystal's structure and ground state.", "Sm is calculated as trivalent, with its 4f electrons held in the core, so their moment and levels are left out. Its PAW file is pslibrary's, regenerated with an added f projector that was set by agreement with VASP.", "The ground state's values with spin–orbit coupling are our DFT code's without it, plus the changes that VASP finds in r²SCAN, since our DFT code can't add it with our PAW files that hold 4f electrons in the core."], "structure": {"cell": {"a": 6.387}, "sites": [["Sm", "4a", 0, 0, 0], ["Bi", "4b", 0.5, 0.5, 0.5]], "relaxed_in": "r²SCAN+rVV10", "starting_structure": "a measured one from the Crystallography Open Database"}, "values": {"unscreened_plasma_energy_of_free_electrons_eV": 2.36, "lowest_plasmon_eV": 12.73, "interband_onset_eV": null, "reflectance_percent": {"450 nm": 41, "550 nm": 40, "633 nm": 40, "650 nm": 40}, "permittivity_at_633_nm": {"ε1": 8.9, "ε2": 12}, "dip_in_reflectance": {"wavelength_nm": 610, "reflectance_percent": 40}, "interband_ε2": {"0.5 eV": 4.6, "0.75 eV": 7.6, "1 eV": 17, "1.25 eV": 15, "1.5 eV": 13, "2 eV": 12, "3 eV": 13, "5 eV": 9.0}, "colour_CIELAB": {"L*": 70, "a*": 0, "b*": -1, "C*": 1}, "sunlight_absorbed_by_an_opaque_piece_percent": 58, "daylight_through_a_10_nm_film_percent": 33, "absorption_of_a_small_sphere_in_water_um2_per_um3": {"400 to 700 nm": 12, "700 to 1350 nm": 5.2}, "mean_interband_ε2_from_800_to_2500_nm": 12}, "ground_state": {"method": "r²SCAN+rVV10", "program": "our DFT code", "energy_above_hull_meV_per_atom": 0, "magnetic_order_without_4f_moments": "none"}, "notes_on_the_results": {"notes": ["The mean ε₁ first rises through zero at 0.52 eV, but with an ε₂ of 8.2 that is too damped to count as a plasmon. The lowest zero that is sharp, or has little loss, is the plasmon at 12.73 eV.", "Up to 8 eV, the mean ε₂ of the transitions between bands has local peaks of 17 at 1.0 eV and 8.7 at 6.5 eV. It is already over 1 at 0.3 eV, the lowest energy that is looked at, so no onset is given. A clear window, in which it stays under 1 just above the plasmon, is looked for only where the plasmon lies under 5 eV.", "The absorption of a small sphere of it in water has no strong, clear peak between 0.5 and 5 eV, but rises to 59 μm² per μm³ by 5 eV. The sphere's plasmon needs ε₁ near −3.5 and a small ε₂."]}, "run_times": {"this_property": ["Our DFT code, r²SCAN+rVV10 single point with independent-particle optics (2 atoms, 1,024 k-points, 24 empty bands): 26 s on 4 vCPUs (AMD EPYC)."]}}